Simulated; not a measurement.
{"formula": "Sr2Cu3O2Se2", "space_group": "I4/mmm", "property": "relaxed structure and formation energy", "method": {"name": "r²SCAN", "program": "dft", "known_error": "On compounds other than oxides and halides in our tests, it missed measured formation enthalpies by 0.06 eV per atom and volumes by 1.6% on average. Its competing phases and elements may have used any of our builds. Put on one zero, their energies agreed within 0.13 meV per atom in nine of ten, but about one magnetic run in fifty ended in another state."}, "notes": ["A learned potential took the relaxation's first steps, and DFT finished it. No distortion of lower symmetry was looked for, except any that an order of spins or orbitals brings, so the crystal may be unstable against one.", "The hull is built from a list of measured and predicted phases of these elements, in the same method. Most of those were relaxed by a learned potential and then loosely by DFT, which in a few left the potential's cell as it was.", "In our tests the cohesive energies of 22 transition metals missed by 0.4 eV per atom on average, and a compound carries its elements' errors in proportion.", "The states at the Fermi level are averaged over about 0.1 eV.", "A label such as Cu1 counts that element's sites, in the structure's order.", "Our list of phases has no other structure of this formula, so none was compared.", "r²SCAN binds monovalent Cu in oxides too weakly against divalent Cu and the metal, by about 0.1 eV for each Cu atom in our test against measurement. So it makes Cu₂O unstable against CuO and Cu, though the real one is stable."], "caution": "Some of these results are doubtful; see the notes after them.", "values": {"formation_energy_eV_per_atom": -1.478, "energy_above_hull_meV_per_atom": 0, "cohesive_energy_eV_per_atom": 4.37, "band_gap_eV": 0.0, "states_at_fermi_level_per_eV_per_atom": 0.2, "unenhanced_sommerfeld_coefficient_mJ_per_K2_per_mol_of_atoms": 0.48, "density_g_per_cm3": 6.15, "volume_Å3_per_atom": 16.66, "magnetic_order": "antiferromagnetic", "kind_of_order_is_decided_in_this_method": true, "net_moment_μB_per_formula_unit": 0.0, "dimensions_of_bonding": 3, "is_polar": false, "nearest_neighbours_Å": {"Cu–O": 1.98, "Cu–Se": 2.5, "Sr–O": 2.58}, "neighbours": {"Sr": "4 O at 2.58 Å and 4 Se at 3.23 Å [SrO₄Se₄ square antiprism]", "Cu1": "4 O at 1.98 Å, 2 Se at 3.25 Å and 8 Sr at 3.26 Å", "Cu2": "4 Se at 2.50 Å and 4 Cu at 2.81 Å [CuSe₄ tetrahedron, angles 105 to 112°]", "O": "2 Cu at 1.98 Å (180° apart) and 4 Sr at 2.58 Å", "Se": "5 Cu (4 at 2.50 and 1 at 3.25 Å) and 4 Sr at 3.23 Å"}, "shortest_distances_of_other_pairs_Å": {"Sr–Sr": 3.3}, "lowest_mixture_of_other_formulas": [{"formula": "SrSeO3", "space_group": "P2_1/m", "share_of_atoms": 0.37, "formation_energy_eV_per_atom": -2.052, "structure_is_from": "the Materials Project"}, {"formula": "Cu", "share_of_atoms": 0.333}, {"formula": "SrSe", "space_group": "Fm-3m", "share_of_atoms": 0.296, "formation_energy_eV_per_atom": -2.376, "structure_is_from": "the Materials Project"}], "energy_above_that_mixture_meV_per_atom": -14}, "structure": {"cell": {"a": 3.968, "c": 19.05}, "sites": [["Sr", "4e", 0, 0, 0.4133], ["Cu", "2a", 0, 0, 0], ["Cu", "4d", 0, 0.5, 0.25], ["O", "4c", 0, 0.5, 0], ["Se", "4e", 0, 0, 0.1706]], "relaxed_in": "r²SCAN", "before_relaxation": {"source": "a calculated one from the Alexandria database", "space_group": "I4/mmm", "cell": {"a": 4.008, "c": 19.196}, "sites": [["Sr", "4e", 0, 0, 0.414], ["Cu", "2a", 0, 0, 0], ["Cu", "4d", 0, 0.5, 0.25], ["O", "4c", 0, 0.5, 0], ["Se", "4e", 0, 0, 0.171]]}}, "notes_on_the_results": {"notes": ["Through its 4 O and 4 Se, Sr shares faces with 5 Sr and 4 Cu, edges with 4 Cu, and corners with 8 Sr and 8 Cu. Through its 4 O and 2 Se, Cu1 shares faces with 8 Sr, and corners with 12 Cu (Cu–O/Se–Cu 127 to 180°). Through its 4 Se, Cu2 shares edges with 4 Sr and 4 Cu, and corners with 8 Sr and 8 Cu (Cu–Se–Cu 105 to 127°).", "The formation energy is relative to fcc Sr (ferromagnetic in r²SCAN, unlike the real metal; the moments lower that metal by about 8 meV per Sr atom), fcc Cu, O₂ molecules and trigonal Se.", "The relaxed crystal is itself among the listed phases, one from Alexandria.", "Only some starts reach its moments, and DFT often gives such a metal moments that the real one lacks, so this one's may not be real.", "It has no gap, as the valence and conduction bands overlap, by at least 0.27 eV."]}, "run_times": {"relaxation_and_ground_state": ["The learned potential PET-MAD, first guess at the structure, which DFT may not use (9 atoms): 15 s on 4 vCPUs (AMD EPYC).", "r²SCAN single point, 8 runs (9 atoms): from 6 s (288 k-points, light settings) to 12 s (288 k-points, spin-polarised, light settings) on 4 vCPUs (AMD EPYC), summing to 79 s.", "r²SCAN single point, 4 runs (18 atoms, spin-polarised): from 11 s (144 k-points, light settings) to 36 s (196 k-points, light settings) on 16 vCPUs (AMD EPYC), summing to 1.7 min.", "r²SCAN relaxation (9 atoms, 256 k-points, 4 steps): 11 s on 4 vCPUs (AMD EPYC).", "r²SCAN relaxation, 3 runs (spin-polarised, 5 steps): from 20 s (9 atoms, 256 k-points) to 34 s (18 atoms, 128 k-points) on 16 vCPUs (AMD EPYC), summing to 74 s.", "r²SCAN single point with band energies, 2 runs (18 atoms, 336 k-points, spin-polarised): 33 s (bands at 11 k-points) and 62 s (bands at 141 k-points) on 16 vCPUs (AMD EPYC).", "Together these used 79 vCPU-minutes."]}}